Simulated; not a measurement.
{"property": "hyperfine couplings of a paramagnetic defect, as ESR and ENDOR would see them", "host": "zinc-blende InP", "formula": "InP", "defect": "Ni on a site of In", "symbol": "Ni_In", "charge": -1, "spin_S": "1", "method": "HSE06 in the plane-wave PAW program VASP 6.6.1 (a patched build), in a supercell at a fixed spin. The starting structure and the spin came from an earlier search over sites, shapes and spins, in r²SCAN and HSE06 in our DFT code.", "no_result": "Its calculation didn't finish. So it has no couplings here, which says nothing of the real defect's.", "run_times": ["an HSE06 relaxation and hyperfine couplings in VASP, with no result as it ran out of memory: 530 s on 32 vCPUs (AMD EPYC).", "an HSE06 relaxation and hyperfine couplings in VASP, with no result as it passed its time limit: 60,004 s on 60 vCPUs (Intel Xeon)."]}